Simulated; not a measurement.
{"formula": "K5LaO4", "space_group": "Immm", "property": "relaxed structure and formation energy", "method": {"name": "r²SCAN", "program": "dft", "known_error": "On oxides and halides in our tests, it missed measured formation enthalpies by 0.07 eV per atom and volumes by 1% on average. Its competing phases and elements may have used any of our builds. Put on one zero, their energies agreed within 0.13 meV per atom in nine of ten, but about one magnetic run in fifty ended in another state."}, "notes": ["A learned potential took the relaxation's first steps, and DFT finished it. No distortion of lower symmetry was looked for, except any that an order of spins or orbitals brings, so the crystal may be unstable against one.", "The hull is built from a list of measured and predicted phases of these elements, in the same method. Most of those were relaxed by a learned potential and then loosely by DFT, which in a few left the potential's cell as it was.", "A label such as K1 counts that element's sites, in the structure's order.", "The formation energy is relative to bcc K, double hcp La and O₂ molecules.", "The gap in r²SCAN is typically 20 to 30% too narrow, by our tests."], "caution": "Some of these results are doubtful; see the notes after them.", "values": {"formation_energy_eV_per_atom": -1.782, "energy_above_hull_meV_per_atom": 64, "cohesive_energy_eV_per_atom": 3.74, "band_gap_eV": 2.04, "gap_is_direct": false, "least_direct_gap_eV": 2.18, "density_g_per_cm3": 3.14, "volume_Å3_per_atom": 21.06, "magnetic_order": "none", "dimensions_of_bonding": 3, "is_polar": false, "nearest_neighbours_Å": {"La–O": 2.51, "K–O": 2.57}, "neighbours": {"K1": "4 O at 2.77 Å [KO₄ square]", "K2": "4 O (1 at 2.57, 2 at 2.58 and 1 at 3.13 Å) and 2 K at 3.13 Å [KO₄, with angles of 88, 97, 114 and 145°]", "La": "6 O (4 at 2.51 and 2 at 2.53 Å) [LaO₆ octahedron, angles 79 to 101°]", "O1": "2 La at 2.51 Å and 4 K (2 at 2.57 and 2 at 2.77 Å)", "O2": "1 La at 2.53 Å and 6 K (4 at 2.58 and 2 at 3.13 Å)"}, "shortest_distances_of_other_pairs_Å": {"K–La": 3.59, "La–La": 3.87}, "lowest_mixture_of_other_formulas": [{"formula": "K2O", "space_group": "Fm-3m", "share_of_atoms": 0.6, "formation_energy_eV_per_atom": -1.167, "structure_is_from": "the Materials Project"}, {"formula": "KLaO2", "space_group": "R-3m", "share_of_atoms": 0.4, "formation_energy_eV_per_atom": -2.865, "structure_is_from": "the Materials Project"}], "energy_above_that_mixture_meV_per_atom": 64}, "structure": {"cell": {"a": 3.87, "b": 7.171, "c": 15.177}, "sites": [["K", "2a", 0, 0, 0], ["K", "8l", 0, 0.237, 0.3308], ["La", "2d", 0.5, 0, 0.5], ["O", "4h", 0, 0.2239, 0.5], ["O", "4j", 0.5, 0, 0.3336]], "relaxed_in": "r²SCAN", "before_relaxation": {"source": "a calculated one from the Alexandria database", "space_group": "C2/m", "cell": {"a": 16.612, "b": 3.884, "c": 7.423, "beta": 107.72}, "sites": [["K", "2a", 0, 0, 0], ["K", "4i", 0.3309, 0, 0.6063], ["K", "4i", 0.3401, 0, 0.1544], ["La", "2c", 0, 0, 0.5], ["O", "4i", 0.157, 0, 0.6235], ["O", "4i", 0.4973, 0, 0.7189]]}}, "notes_on_the_results": {"notes": ["The crystal's relaxation moved far from the starting structure.", "The crystal's relaxation began in space group C2/m with 10 atoms in the primitive cell, and ended within 0.03 Å of the higher symmetry of space group Immm.", "Through its 6 O, La shares edges with 2 La. That count leaves out K.", "The strongest bonds, judged by their lengths, form a three-dimensional network, which would be layers without the K–O bonds of 3.13 Å or more.", "Another structure of this formula, one from Alexandria in space group C2/m, is level with the crystal, and has nearly the same volume.", "No moments survive from a start with parallel spins.", "The band gap is indirect, from a point near k = (0.33, 0, 1) to Γ. The least direct gap lies at Γ. Here k is in the reciprocal axes of the conventional cell."]}, "run_times": {"relaxation_and_ground_state": ["The learned potential PET-MAD, first guess at the structure, which DFT may not use (10 atoms): 13 s on 4 vCPUs (AMD EPYC).", "r²SCAN single point (10 atoms, 48 k-points, spin-polarised): 13 s on 4 vCPUs (Intel Xeon).", "r²SCAN relaxation, 2 runs (10 atoms, 48 k-points): 11 s (2 steps) and 29 s (10 steps) on 4 vCPUs (Intel Xeon).", "r²SCAN relaxation (10 atoms, 200 k-points, 2 steps): 8 s on 16 vCPUs (Intel Xeon).", "r²SCAN single point with band energies, 2 runs (10 atoms, 48 k-points): 16 s (bands at 19 k-points) and 29 s (bands at 87 k-points) on 4 vCPUs (Intel Xeon).", "Together these used 9.5 vCPU-minutes."]}}